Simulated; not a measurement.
{"series": "CO2* → CO* + O* on NiSi₂(111)", "what_changes": "the layer that covers the face", "about": "These values are gathered from the members' own records, and the series may have further members that aren't given here. A pair of members is compared in the methods that have both. The methods disagree on it if two put it in opposite orders, each by more than any stated margin, and it's otherwise too close to tell if one is within that margin. Signs are counted likewise. A percentage is null where the mean size is within the margin. Agreement between methods doesn't show that they're right.", "quantities": [{"quantity": "the top above the free molecule, in eV", "methods_and_checks": ["Plane-wave PAW DFT. rev-vdW-DF2 made the structures and vibrations, from starts that learned potentials proposed, and r²SCAN+rVV10, optB88-vdW and RPBE are single points on those structures. optB88-vdW is close kin to rev-vdW-DF2, so their agreement shows little. RPBE has no dispersion, so it binds large fragments too weakly, to the slab and to each other. A star marks what is adsorbed. Energies are electronic, with no zero-point energy unless they say so. PET-MAD ran with D3 dispersion. A covered cell keeps its whole layer, and no barrier to getting through that is counted. Against 15 barriers of small molecules on Ru, Rh, Ir and NiAl, derived from measurements (three are those of functionals that match molecular beams, one of them RPBE), the mean absolute error was 0.41 eV (46% of the mean size) in rev-vdW-DF2, 0.50 (55%) in r²SCAN+rVV10, 0.35 (39%) in optB88-vdW and 0.16 (18%) in RPBE. On average rev-vdW-DF2 put the 7 from the gas 0.56 eV (77%) too low, the 5 splittings on the surface 0.29 eV (31%) too low and the 3 recombinations 0.28 eV (22%) too high. In rev-vdW-DF2, 29 differences between them of over 0.2 eV (0.87 on average) were 58% off, and 86% had the right sign. So rev-vdW-DF2 missed our pass mark (0.2 eV and 25%, with differences under 50% off and 85% right in sign). RPBE met it. Trends between faces are barely tested. No measured case had a halogen, a precursor or a large ligand, or was on Mo or a silicide. That check is of clean faces. Among spectators only two values were checked, water's binding among O on Ru and CO's barrier to burning among O on Rh (with 0.44 of a layer, against the measured 0.5), and the mean absolute error was 0.18 eV (20% of the mean size) in rev-vdW-DF2, 0.33 (37%) in r²SCAN+rVV10, 0.18 (21%) in optB88-vdW and 0.27 (30%) in RPBE. These are too few for a pass."], "members": [{"member": "none", "rev-vdW-DF2": 0.41, "r²SCAN+rVV10": 0.38, "optB88-vdW": 0.28, "RPBE": 1.03}, {"member": "CO*, 9 in the cell, or 7.8 a nm²", "note": "Its own record lists doubts. ", "r²SCAN+rVV10": 0.63, "optB88-vdW": -0.05, "RPBE": 2.77}]}]}